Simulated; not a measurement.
{"formula": "BiB3O6", "space_group": "P2_1/c", "property": "orbital make-up of the electronic states", "method": {"name": "r²SCAN, with Löwdin's projections of the states", "program": "our DFT code", "known_error": "In our tests on 61 crystals, our DFT code and VASP agreed within 0.05 eV on a centre and 1 point on a share nine times in ten, but another choice of orbitals often changes a share by 10 to 60% of itself, and typically moves a centre by 0.1 eV, or by 0.3 for an early metal's d and 0.7 for a metal's p."}, "notes": ["Our DFT code projects the states on free atoms' orbitals, made orthogonal by Löwdin's method, and our own script averages over energy, so counts and shares are approximate.", "A shell's centre is the mean energy of the middle 80% of its filled states, over all its element's atoms, and its marks are the means around their 10% and 90% points. Its count includes its share of the bonds, so a formally empty shell has one too.", "What a shell has below the lowest energy that is counted, as in the 2s bands of N, O and F, is left out, so its count can be short.", "Energies are from the valence-band top, and states are counted down to −12 eV, or −17 for Bi 6s. A shell may have gaps between its marks, so its centre is a mean and needn't be a level. Weight in a distant band can pull a mark far out, and the centre too.", "The shares of the highest filled and the lowest empty state are means over any states that are degenerate with them. Those within 0.3 eV can differ, since a flatter band nearby can outweigh that state.", "The rest of the states lies in shells that aren't named, such as most elements' outer s, or in no orbital, as between the atoms.", "These states are calculated without spin–orbit coupling, which would split Bi 6p.", "The remaining notes are on the crystal's structure and ground state.", "With spin–orbit coupling a gap in r²SCAN is usually too narrow, so it needn't be nearer the real one than the gap without."], "values": {"filled_shells": {"Bi 6s": {"electrons_per_atom": 1.8, "centre_eV": -8.25, "lower_mark_eV": -10.1, "upper_mark_eV": -1.4}, "Bi 6p": {"electrons_per_atom": 1.3, "centre_eV": -3.64, "lower_mark_eV": -6.2, "upper_mark_eV": -1.3}, "B 2p": {"electrons_per_atom": 1.1, "centre_eV": -6.03, "lower_mark_eV": -8.7, "upper_mark_eV": -3.1}, "O 2p": {"electrons_per_atom": 4.9, "centre_eV": -3.52, "lower_mark_eV": -8.1, "upper_mark_eV": -0.7}}, "shares_within_0.3_eV_of_the_valence_band_top_percent": {"O 2p": 92, "Bi 6s": 4, "Bi 6p": 2, "the rest": 1}, "shares_within_0.3_eV_of_the_conduction_band_bottom_percent": {"Bi 6p": 76, "O 2p": 12, "B 2p": 2, "the rest": 10}, "shares_of_the_highest_filled_state_percent": {"O 2p": 99, "the rest": 1}, "shares_of_the_lowest_empty_state_percent": {"Bi 6p": 74, "O 2p": 10, "B 2p": 3, "the rest": 12}}, "structure": {"cell": {"a": 4.263, "b": 11.713, "c": 7.278, "beta": 91.02}, "sites": [["Bi", "4e", 0.1609, 0.1149, 0.3695], ["B", "4e", 0.2, 0.0926, 0.8687], ["B", "4e", 0.3105, 0.6253, 0.4348], ["B", "4e", 0.319, 0.6614, 0.7941], ["O", "4e", 0.1481, 0.6266, 0.6173], ["O", "4e", 0.1929, 0.5296, 0.3215], ["O", "4e", 0.2117, 0.7223, 0.3246], ["O", "4e", 0.2288, 0.5795, 0.9389], ["O", "4e", 0.3441, 0.1581, 0.7258], ["O", "4e", 0.3559, 0.1162, 0.0411]], "relaxed_in": "r²SCAN", "starting_structure": "a calculated one from the Materials Project"}, "ground_state": {"method": "r²SCAN", "program": "our DFT code", "energy_above_hull_meV_per_atom": 0, "magnetic_order": "none"}, "notes_on_the_results": {"notes": ["The remaining notes are on the crystal's structure and ground state.", "Without spin–orbit coupling, a wide gap in r²SCAN of an oxide of Bi is typically within about 10% of the measured edge of absorption."]}, "run_times": {"this_property": ["Our DFT code, r²SCAN single point with density of states (40 atoms, 72 k-points, 520-point k-mesh for the density of states): 65 s on 16 vCPUs (AMD EPYC)."]}}